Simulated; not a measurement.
{"material": "amorphous Hf₁O₁.₇₁N₀.₁₉ on monolayer WSe₂", "family": "amorphous insulators on monolayer channels", "design": {"channel": "WSe2", "host": "Hf", "guest": null, "share": 0.3, "nitrogen": 0.1}, "what": "band alignment of amorphous Hf₁O₁.₇₁N₀.₁₉ and monolayer WSe₂, as the mean of 16 stacks", "method": "A stack is periodic, with one perfect trigonal prismatic sheet of 12 formula units between the two faces of a film of the insulator. The film was melted and quenched alone by the learned potential PET-MAD, with every mass set to 25 u, and four hydrogens on each face, which extra anions balance (two H₂O in an oxide). Restraints kept it within 21 Å, the anions apart, and each hydrogen on an anion near its face. That potential, with D3's dispersion, laid the sheet on the film and set the stack's height. Then r²SCAN+rVV10 relaxed its atoms for up to about eight steps at Γ, and r²SCAN at one other k-point lined up the sheet and the film's middle by the potentials at their atoms. The insulator's edges are medians over 6 cells of the glass alone, which PET-MAD quenched and r²SCAN relaxed. They are from PBE0 with 1/ε∞ of exact exchange, in one snapshot of PET-MAD's zero-point and 300 K vibrations. The sheet is cut from the 2H crystal, as r²SCAN+rVV10 relaxes that. Its edges are the free sheet's in HSE06, each moved as spin–orbit coupling moves r²SCAN's. The code is our DFT code, but for the crystal, the spin–orbit shifts and the glass's ε∞, which are VASP's. The optical permittivity is from r²SCAN in VASP.", "check_against_measurements": {"summary": "This method failed its check, against 20 barriers for holes by photoemission on MoS₂ and WS₂ of one or more layers. A change of insulator was 1.31 eV off (root mean square), where 0.5 was allowed and predicting no change gives 1.28. The values were 1.0 eV off, and the worst, one each of TiO₂ and ZnO, 2.5 eV. Three changes of channel on silica were 0.95 eV off, against 0.57. Six conduction edges by internal photoemission were from 0.4 eV too low to 1.4 eV too high. These figures are from before hydrogen was tethered to the anions in the melt. The channel's gap, which the barrier for electrons subtracts, is unchecked, as are the density, the permittivity and the bonds.", "properties": {}}, "caveats": ["The barriers rest on the dipoles of the film's faces, which the potential and the assumed amount of hydrogen set, and the standard errors leave that out. The potential feels no long-range field, and nothing keeps a film unpolarised. So a stack's barriers are for the film's middle, between faces whose own can differ by 2 eV. An insulator that is grown on a sheet may meet it quite differently, and its screening of the sheet's gap isn't included.", "A stack has a gap if r²SCAN gives it over 0.3 eV at its one k-point. The others are averaged in, and the mean is unsound if they are the majority.", "By our own rule, a cell is partly crystallised if its cations' strongest Bragg peak is over half a perfect crystal's. Glassy ones have 0.15 to 0.4 of it, and some lie between.", "The hybrid's gaps of these glasses can miss those of real films by about 2 eV either way. Silica's is 9.9 eV against a measured 8.9 (Afanas'ev and Stesmans, 2000).", "The quick quench leaves defects in some films, such as molecules of water, or silicon with under four anions."], "percent_of_stacks_with_a_gap": 100.0, "channel_gap_ev": 1.763, "values": {"electron_barrier_ev": 1.568, "hole_barrier_ev": 1.964, "insulator_gap_ev": 5.295, "density_g_cm3": 9.211, "optical_permittivity": 4.431}, "standard_errors_of_sampling": {"electron_barrier_ev": 0.106, "hole_barrier_ev": 0.081, "insulator_gap_ev": 0.096, "density_g_cm3": 0.117, "optical_permittivity": 0.054}, "standard_deviation_between_stacks_ev": 0.3, "with_the_glass_edges_from": {"r2scan": {"electron_barrier_ev": 1.045, "hole_barrier_ev": 1.216}, "hse06": {"electron_barrier_ev": 1.426, "hole_barrier_ev": 1.774}, "dielectric_dependent_pbe0_at_rest": {"electron_barrier_ev": 1.713, "hole_barrier_ev": 2.038}}, "partly_crystallised_but_counted_with_the_rest": {"stacks": "0 of 16", "cells_of_the_glass": "0 of 6"}, "estimate_for_four_sheets": {"how": "No such stack was calculated. Four free sheets' edges are placed by the potentials at their outermost sheet's atoms, in the monolayer's line-up. They are from a 6×6 k-mesh, which can widen the gap by about 0.1 eV.", "electron_barrier_ev": 1.684, "hole_barrier_ev": 2.021, "channel_gap_ev": 1.59}, "definitions": "The barrier for holes is the channel's valence edge less the insulator's, and that for electrons is the insulator's conduction edge less the channel's. By our own rule, the glass's valence edge passes over one filled level for every 20 anions, which in oxides usually puts it 0.2 to 0.7 eV under the highest, and with nitrogen can put it further. Its conduction edge passes over up to as many empty levels that are spread over fewer than ten atoms.", "run_times": ["r²SCAN and HSE06 on the channel in our DFT code, 2 runs (3 to 12 atoms): 24 to 45 s each on 16 vCPUs (AMD EPYC, Intel Xeon).", "melt, quench and vibrations of the glass with PET-MAD, 6 runs (99 atoms): 1,754 to 2,446 s each on 4 vCPUs (AMD EPYC).", "r²SCAN relaxation of the glass in our DFT code, 6 runs (99 atoms): 129 to 827 s each on 16 vCPUs (AMD EPYC, Intel Xeon).", "levels of the glass in our DFT code, once with HSE06 and twice with dielectric-dependent PBE0, 6 runs (99 atoms): 423 to 873 s each on 16 vCPUs (AMD EPYC, Intel Xeon).", "melt and quench of the film with PET-MAD, 16 runs (131 atoms): 1,026 to 1,591 s each on 4 vCPUs (AMD EPYC, Intel Xeon).", "relaxation of the sheet on the film with PET-MAD and D3, 16 runs (167 atoms): 331 to 886 s each on 4 vCPUs (AMD EPYC).", "r²SCAN+rVV10 relaxation of the stack in our DFT code, 16 runs (167 atoms): 111 to 296 s each on 16 vCPUs (AMD EPYC, Intel Xeon)."]}